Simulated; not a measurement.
{"formula": "Cs3RbK2Bi2", "space_group": "P3m1", "property": "phonon spectrum", "method": {"name": "harmonic phonons by finite displacements in r²SCAN+rVV10", "program": "The DFT code for the forces and phonopy 4.13 for the interpolation, with our own scripts for the force constants and sums", "known_error": "In our tests of r²SCAN on insulators without moments, the highest optical frequency at Γ, without any longitudinal shift, was typically 1.3% from the measured one (91 crystals) and the entropy at 298 K 1.2% (62), with nine in ten within about 6 and 4%, but one soft polar mode was 30% too low."}, "notes": ["The force constants are from frozen waves at 4 distinct wavevectors, on a superlattice that is at least 12 Å across. The softest waves were calculated again with more k-points.", "The band gap in r²SCAN+rVV10 is too small for Born charges, so the LO–TO splitting is left out near Γ, and the top of each band of modes may be too low. So may the highest frequency, and any gap between the bands may be too wide or not be real.", "The sums over the modes are given whether or not the crystal survives to each temperature, and leave out anharmonicity and thermal expansion.", "An instability between the calculated wavevectors could be missed, as could a weak one to a uniform strain.", "The Debye temperature is that of a Debye spectrum with the same mean frequency, and can lie far from the usual one, which rests on the sound waves.", "The dispersion's lines are in the reciprocal axes of the conventional cell, and run from Γ up to the wave that doubles the primitive cell. A point with * is interpolated, which is least sure for the lowest branches, and can make a real mode imaginary. Without the LO–TO splitting, its longitudinal modes may be too low at ζ = 0, and any interpolated point is less sure.", "The vibrations are calculated without spin–orbit coupling, which can shift them with such heavy atoms.", "The remaining notes are on the crystal's structure and ground state.", "Without spin–orbit coupling, the gap in r²SCAN+rVV10 of a compound of Pb, Bi or Po can be far wider than the real one, as it is in PbTe and Bi₂Te₃.", "With spin–orbit coupling a gap in r²SCAN+rVV10 is usually too narrow, so it needn't be nearer the real one than the gap without."], "caution": "Some of these results are doubtful; see the notes after them.", "structure": {"cell": {"a": 6.277, "c": 11.902}, "sites": [["Cs", "1a", 0, 0, 0], ["Cs", "1a", 0, 0, 0.3307], ["Cs", "1b", "1/3", "2/3", 0.5007], ["Rb", "1b", "1/3", "2/3", 0.8326], ["K", "1c", "2/3", "1/3", 0.1581], ["K", "1c", "2/3", "1/3", 0.6725], ["Bi", "1a", 0, 0, 0.6694], ["Bi", "1b", "1/3", "2/3", 0.1616]], "relaxed_in": "r²SCAN+rVV10", "starting_structure": "a calculated one from the Open Quantum Materials Database"}, "values": {"has_imaginary_modes": false, "highest_frequency_cm-1": 114, "optical_frequencies_at_gamma_cm-1": [24, 24, 37, 37, 47, 49, 49, 49, 54, 54, 55, 58, 58, 61, 68, 71, 72, 112, 112, 113, 113], "frequencies_at_zone_boundary_cm-1": {"A": [14, 14, 15, 15, 31, 31, 42, 42, 45, 45, 54, 56, 56, 56, 58, 58, 65, 67, 74, 77, 112, 112, 112, 112], "M": [24, 26, 30, 31, 33, 39, 40, 41, 42, 50, 50, 52, 55, 57, 59, 60, 64, 66, 71, 77, 111, 113, 113, 114], "L": [28, 29, 30, 33, 36, 36, 38, 40, 41, 42, 50, 54, 54, 55, 58, 61, 66, 67, 72, 75, 112, 113, 114, 114]}, "dispersion_cm-1": {"(ζ, 0, 0)": {"ζ = 0": [0, 0, 0, 24, 24, 37, 37, 47, 49, 49, 49, 54, 54, 55, 58, 58, 61, 68, 71, 72, 112, 112, 113, 113], "ζ = 1/8*": [9, 10, 18, 26, 30, 33, 37, 46, 48, 49, 52, 53, 54, 55, 58, 58, 62, 68, 71, 72, 112, 112, 113, 113], "ζ = 1/4*": [16, 19, 26, 31, 34, 35, 39, 42, 46, 49, 51, 52, 53, 56, 57, 57, 63, 69, 71, 72, 112, 113, 113, 113], "ζ = 3/8*": [21, 25, 27, 33, 33, 37, 40, 43, 45, 48, 50, 53, 55, 55, 56, 59, 64, 67, 71, 76, 111, 113, 113, 114], "ζ = 1/2": [24, 26, 30, 31, 33, 39, 40, 41, 42, 50, 50, 52, 55, 57, 59, 60, 64, 66, 71, 77, 111, 113, 113, 114]}, "(ζ, ζ, 0)": {"ζ = 0": [0, 0, 0, 24, 24, 37, 37, 47, 49, 49, 49, 54, 54, 55, 58, 58, 61, 68, 71, 72, 112, 112, 113, 113], "ζ = 1/6*": [18, 22, 26, 29, 33, 38, 42, 43, 45, 48, 50, 52, 54, 54, 56, 58, 64, 70, 70, 73, 112, 113, 113, 114], "ζ = 1/4*": [23, 25, 28, 31, 37, 39, 41, 42, 45, 46, 51, 54, 56, 56, 57, 58, 63, 68, 68, 77, 111, 113, 114, 114], "ζ = 1/3*": [20, 29, 31, 33, 36, 38, 38, 40, 45, 49, 51, 54, 57, 57, 59, 60, 62, 67, 67, 78, 111, 112, 114, 114], "ζ = 1/2": [24, 26, 30, 31, 33, 39, 40, 41, 42, 50, 50, 52, 55, 57, 59, 60, 64, 66, 71, 77, 111, 113, 113, 114]}, "(0, 0, ζ)": {"ζ = 0": [0, 0, 0, 24, 24, 37, 37, 47, 49, 49, 49, 54, 54, 55, 58, 58, 61, 68, 71, 72, 112, 112, 113, 113], "ζ = 1/8*": [4, 4, 8, 24, 24, 38, 38, 46, 48, 48, 49, 55, 55, 57, 58, 58, 61, 67, 71, 74, 112, 112, 113, 113], "ζ = 1/4*": [7, 7, 17, 21, 21, 40, 40, 43, 47, 47, 50, 55, 55, 58, 58, 59, 60, 66, 72, 76, 112, 112, 112, 112], "ζ = 3/8*": [11, 11, 18, 18, 24, 37, 41, 41, 46, 46, 53, 55, 55, 57, 58, 58, 63, 67, 73, 77, 112, 112, 112, 112], "ζ = 1/2": [14, 14, 15, 15, 31, 31, 42, 42, 45, 45, 54, 56, 56, 56, 58, 58, 65, 67, 74, 77, 112, 112, 112, 112]}}, "density_of_states": {"bin_width_cm-1": 10, "percent_of_modes": [0, 2, 12, 14, 16, 23, 9, 8, 0, 0, 0, 17]}, "mean_frequency_cm-1": 59, "mean_frequency_by_element_cm-1": {"Cs": 47, "Rb": 53, "K": 90, "Bi": 48}, "debye_temperature_of_the_mean_frequency_K": 112, "widest_gap_cm-1": 33, "branch_groups": [{"branches": 20, "range_cm-1": [0, 78], "kinetic_energy_percent": {"Cs": 44, "Bi": 29, "Rb": 15, "K": 12}}, {"branches": 4, "range_cm-1": [111, 114], "kinetic_energy_percent": {"K": 90}}], "zero_point_energy_meV_per_atom": 10.9, "vibrational_free_energy_meV_per_atom": {"50 K": 7, "100 K": -6, "200 K": -50, "298 K": -106, "600 K": -322, "1000 K": -669}, "vibrational_entropy_J_per_K_mol_atoms": {"50 K": 17.9, "100 K": 32.9, "200 K": 49.6, "298 K": 59.4, "600 K": 76.8, "1000 K": 89.5}, "isochoric_heat_capacity_J_per_K_mol_atoms": {"50 K": 19.5, "100 K": 23.3, "200 K": 24.5, "298 K": 24.7, "600 K": 24.9, "1000 K": 24.9}, "isochoric_specific_heat_at_298_K_J_per_g_K": 0.202, "mean_on_site_force_constant_N_per_m": {"Cs": 19, "Rb": 16, "K": 21, "Bi": 32}, "rms_displacement_along_one_axis_at_298_K_Å": {"Cs": 0.203, "Rb": 0.22, "K": 0.225, "Bi": 0.163}, "rms_displacement_along_one_axis_at_0_K_Å": {"Cs": 0.056, "Rb": 0.065, "K": 0.077, "Bi": 0.045}, "rms_displacement_by_axis_at_298_K_Å": {"Cs": {"c": 0.178, "perpendicular to c": 0.215}, "Rb": {"c": 0.191, "perpendicular to c": 0.233}, "K": {"c": 0.3, "perpendicular to c": 0.175}, "Bi": {"c": 0.171, "perpendicular to c": 0.159}}}, "ground_state": {"method": "r²SCAN+rVV10", "program": "dft", "energy_above_hull_meV_per_atom": 20, "magnetic_order": "none"}, "notes_on_the_results": {"notes": ["With so small a gap the electrons are smeared by 0.15 eV, as a metal's are, which can put some of them across it.", "The zone's boundary is listed only where a wave doubles the cell. The softest mode there has 48% of its kinetic energy on Cs and 43% on Bi, and moves the atoms mostly perpendicular to c.", "The remaining notes are on the crystal's structure and ground state.", "Spin–orbit coupling takes the ground state's density of states at the Fermi level from 0.00 to 0.22 per eV per atom."]}, "run_times": {"this_property": ["r²SCAN+rVV10 single point, 82 runs: from 17 s (8 atoms, 288 k-points) to 4.0 min (16 atoms, 288 k-points) on 16 vCPUs (Intel Xeon), summing to 2.2 h.", "phonopy, phonon spectrum and thermal properties from given force constants (8 atoms): 2 s on 4 vCPUs (AMD EPYC).", "phonopy, phonon density of states from given force constants (8 atoms): 2 s on 4 vCPUs (AMD EPYC).", "phonopy, phonon dispersion from given force constants (8 atoms): 2 s on 4 vCPUs (AMD EPYC).", "Together these used 36 vCPU-hours."]}}